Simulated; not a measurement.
{"formula": "SrLaIr2Ga2", "space_group": "P-3m1", "property": "relaxed structure and formation energy", "method": {"name": "r²SCAN", "program": "our DFT code", "known_error": "On alloys and other crystals with few anions or none in our tests, it missed measured formation enthalpies by 0.05 eV per atom and volumes by 1.5% on average. Its competing phases and elements may have used any of our builds. Put on one zero, their energies agreed within 0.13 meV per atom in nine of ten, but about one magnetic run in fifty ended in another state."}, "notes": ["A learned potential took the relaxation's first steps, and DFT finished it. No distortion of lower symmetry was looked for, except any that an order of spins or orbitals brings, so the crystal may be unstable against one.", "The values with spin–orbit coupling rest on a further run, with no atom moved. All the others leave it out. In our tests on six compounds, our DFT code and VASP differed by 0.01 eV per atom on average in the coupling's effect on the formation energy.", "The hull is built from a list of measured and predicted phases of these elements, in the same method. Most of those were relaxed by a learned potential and then loosely by DFT, which in a few left the potential's cell as it was.", "In our tests the cohesive energies of 22 transition metals missed by 0.4 eV per atom on average, and a compound carries its elements' errors in proportion.", "The states at the Fermi level are averaged over about 0.1 eV.", "Our list of phases has no other structure of this formula, so none was compared."], "structure": {"cell": {"a": 4.285, "c": 8.677}, "sites": [["Sr", "1a", 0, 0, 0], ["La", "1b", 0, 0, 0.5], ["Ir", "2d", "1/3", "2/3", 0.2735], ["Ga", "2d", "1/3", "2/3", 0.7449]], "relaxed_in": "r²SCAN", "before_relaxation": {"source": "a calculated one from the Alexandria database", "space_group": "P-3m1", "cell": {"a": 4.337, "c": 8.575}, "sites": [["Sr", "1a", 0, 0, 0], ["La", "1b", 0, 0, 0.5], ["Ir", "2d", "1/3", "2/3", 0.2759], ["Ga", "2d", "1/3", "2/3", 0.7428]]}}, "values": {"formation_energy_eV_per_atom": -0.71, "energy_above_hull_meV_per_atom": 20, "cohesive_energy_eV_per_atom": 4.99, "band_gap_eV": 0.0, "states_at_fermi_level_per_eV_per_atom": 0.61, "unenhanced_sommerfeld_coefficient_mJ_per_K2_per_mol_of_atoms": 1.44, "density_g_per_cm3": 9.03, "volume_Å3_per_atom": 23.0, "magnetic_order": "none", "formation_energy_with_spin_orbit_eV_per_atom": -0.692, "band_gap_with_spin_orbit_eV": 0.0, "states_at_fermi_level_with_spin_orbit_per_eV_per_atom": 0.63, "dimensions_of_bonding": 3, "is_polar": false, "nearest_neighbours_Å": {"Ir–Ga": 2.48, "La–Ir": 3.16, "Sr–Ga": 3.32}, "neighbours": {"Sr": "6 Ga at 3.32 Å and 6 Ir at 3.43 Å", "La": "6 Ir at 3.16 Å and 6 Ga at 3.26 Å", "Ir": "3 Ga at 2.48 Å, 3 La at 3.16 Å and 3 Sr at 3.43 Å", "Ga": "3 Ir at 2.48 Å, 3 La at 3.26 Å and 3 Sr at 3.32 Å"}, "lowest_mixture_of_other_formulas": [{"formula": "LaIrGa", "space_group": "Pnma", "share_of_atoms": 0.5, "formation_energy_eV_per_atom": -0.853, "structure_is_by_analogy": true}, {"formula": "SrIrGa", "space_group": "P4/nmm", "share_of_atoms": 0.5, "formation_energy_eV_per_atom": -0.608, "structure_is_from": "OQMD"}], "energy_above_that_mixture_meV_per_atom": 20}, "notes_on_the_results": {"notes": ["The formation energy is relative to fcc Sr (ferromagnetic in r²SCAN, unlike the real metal; the moments lower that metal by about 8 meV per Sr atom), double hcp La, fcc Ir and α-Ga.", "No lower state came from starting with parallel spins."]}, "run_times": {"relaxation_and_ground_state": ["The learned potential PET-MAD, first guess at the structure, which DFT may not use (6 atoms): 12 s on 4 vCPUs (Intel Xeon).", "Our DFT code, r²SCAN single point, 5 runs (6 atoms): from 6 s (243 k-points, light settings) to 12 s (882 k-points) on 4 vCPUs (AMD EPYC), summing to 47 s.", "Our DFT code, r²SCAN relaxation (6 atoms, 375 k-points, 5 steps): 13 s on 4 vCPUs (AMD EPYC).", "Our DFT code, r²SCAN single point with band energies (6 atoms, 405 k-points, bands at 208 k-points): 20 s on 4 vCPUs (AMD EPYC).", "Our DFT code, r²SCAN single point with density of states (6 atoms, 196 k-points, 1,568-point k-mesh for the density of states): 13 s on 4 vCPUs (AMD EPYC).", "Our DFT code, r²SCAN+SOC single point with density of states (6 atoms, 196 k-points, 1,568-point k-mesh for the density of states): 20 s on 16 vCPUs (AMD EPYC).", "Together these used 12 vCPU-minutes."]}}